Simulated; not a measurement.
{"formula": "KNbS2", "space_group": "P6_3/mmc", "property": "point defect", "of": {"defect": "Br on S's site"}, "method": {"name": "r²SCAN supercell at one k-point, searched from several starting structures in PBEsol, corrected for its size, and set against HSE06's band edges", "program": "VASP 6.6.1, with our DFT code for the band edges and the permittivity, and pydefect 0.10.1 for the correction"}, "notes": ["Charges from +1 to −1 were calculated, in a supercell of 72 atoms whose images lie 10.4 Å apart. There, at one mean-value k-point, away from Γ, VASP relaxed eleven defect structures with PBEsol, and then, with r²SCAN, the best at each charge that the defect held. A relaxation stops, often at its first step in the second functional, once it is predicted to gain under 4 meV more in the first or 8 meV in the second, and that gain is counted. One that runs out of steps may have up to 50 meV left. The size correction (after Kumagai and Oba) uses a static permittivity of 7.4 to 13.8 by axis.", "Br₂ is taken as no richer than at 1000 K and 1 bar, and all else is at 0 K.", "Only the nearest neighbours are listed, so longer bonds may be left out."], "caution": "Some of these results are doubtful; see the notes after them.", "structure": {"cell": {"a": 3.463, "c": 15.542}, "sites": [["K", "2a", 0, 0, 0], ["Nb", "2b", 0, 0, 0.25], ["S", "4f", "1/3", "2/3", 0.1512]], "relaxed_in": "r²SCAN", "starting_structure": "a calculated one from the Materials Project"}, "values": {"host_band_gap_eV": 1.29, "stable_charges": [1, 0], "transition_levels": [{"charges": "+1/0", "above_valence_band_eV": 0.85, "below_conduction_band_eV": 0.44}], "formation_energy_with_fermi_level_at_valence_band_top_eV": {"+1": 2.42, "0": 3.27, "-1": 4.57}, "formation_energy_with_fermi_level_in_mid_gap_eV": 3.07, "growth_for_these_energies": {"favours_the_defect": "most", "chemical_potentials_from_elements_at_0_K_eV": {"Br": -3.29, "S": -2.42}, "in_equilibrium_with": ["solid K₂S from the Materials Project", "solid KNb₆S₈ from the Materials Project", "solid KBr from the Materials Project"]}, "unpaired_electrons": {"+1": 0, "0": 1}, "capture_of_a_carrier": {"charge_before": 0, "captures": "hole", "zero_phonon_line_eV": 0.85, "relaxation_energy_eV": 0.22, "mean_phonon_energy_meV": 24, "huang_rhys_factor": 9.0, "classical_barrier_to_nonradiative_capture_eV": 0.45, "emission_peak_if_radiative_eV": 0.63, "emission_width_at_300_K_eV": 0.26}}, "ground_state": {"method": "r²SCAN", "program": "our DFT code", "energy_above_hull_meV_per_atom": 0, "magnetic_order": "none"}, "notes_on_the_results": {"notes": ["Aligned by the mean electrostatic potential, HSE06's valence-band top lies 0.22 eV below r²SCAN's, and its conduction-band bottom 0.08 eV above r²SCAN's, whose gap is 0.99 eV with the supercell's settings. Unless it is said below, a deep level stays put while those edges move, so its depth changes by that edge's shift.", "No negative state was found to be stable in the gap (though the crossing (0/−1) lies only 0.01 eV inside the conduction band).", "At a charge of +1, it has 3 Nb at 2.67 Å, 3 K at 3.11 Å and 1 S at 3.16 Å, where S had 3 Nb at 2.52 Å, 1 S at 3.07 Å and 3 K at 3.09 Å. At a charge of 0, with one unpaired electron and 56% of the atoms' spin on one Nb, it has 3 Nb at 2.72 to 2.96 Å, 3 K at 3.00 to 3.05 Å and 1 S at 3.28 Å, where S had 3 Nb at 2.52 Å, 1 S at 3.07 Å and 3 K at 3.09 Å, and lies 0.3 Å off the site.", "At a charge of 0 the defect can capture a hole from the valence-band top, which frees 0.85 eV. The atoms then move, by 2.2 amu^½ Å in mass-weighted distance, and give 0.22 eV to phonons, so the emission peaks at 0.63 eV. By the forces that set off that motion, the phonons' mean energy is 24 meV, and so the Huang–Rhys factor is 9.0. That makes the band 0.17 eV wide at half its height in the cold, and 0.26 eV at 300 K. The two states' parabolas cross 0.45 eV up, which is the classical barrier to capture without light. Any error in HSE06's gap passes into these energies. Stiff modes rule the phonons' mean energy, so the Huang–Rhys factor is a lower bound. In our tests in GaN, this method's emission peaks were 0.15 to 0.9 eV too low.", "Another form of this crystal is 5 meV per atom lower, so this one may be unstable to a distortion that this supercell can't hold.", "The remaining notes are on the crystal's structure and ground state.", "At its size, the gap in r²SCAN is typically 20 to 40% too narrow, by our tests, and can be under half the real one."], "on_the_method": {"known_error": "Twenty donors' levels were 0.15 eV from measured ones on average, but the seven deeper than 0.1 eV were 0.4 off and the worst 1.4; formation energies were 0.5 eV off for Schottky and Frenkel pairs, nearly all in halides, and a like calculation of neutral oxygen vacancies was 0.8 eV off."}}, "run_times": {"this_property": ["Our DFT code, r²SCAN single point (8 atoms, 98 k-points): 5 s on 4 vCPUs (Intel Xeon).", "Our DFT code, HSE06 single point with band energies (8 atoms, 128 k-points, bands at 5 k-points): 59 s on 16 vCPUs (Intel Xeon).", "Our DFT code, r²SCAN single point with band energies (8 atoms, 162 k-points, bands at 4 k-points): 7 s on 4 vCPUs (Intel Xeon).", "Our DFT code, r²SCAN DFPT Γ-point phonons, permittivity and Born charges with their ground state (8 atoms, 162 k-points, further k-points of its own for the field's response): 16 s on 16 vCPUs (AMD EPYC).", "pydefect, finite-size charge corrections, 13 runs: 2 to 3 s each on 4 vCPUs, summing to 36 s.", "Its runs, timed or not, include those on the perfect crystal, and any on an element, but not those behind its hull of competing phases."]}}